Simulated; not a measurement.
{"formula": "Cu2SiSeS2", "space_group": "Imm2", "property": "large polarons", "method": {"name": "r²SCAN, by Fröhlich's model and Feynman's solution of it, from the band masses, the Born charges and the vibrations at Γ", "program": "dft", "known_error": "In our tests on six simple semiconductors and halides, the electrons' coupling lay within 20% of the value that follows from measurements in five (listed by Devreese, arXiv:cond-mat/0004497) and was half of it in CuCl (whose measured phonon we took from memory), and holes, edges of d or f bands and compounds of Pb, Bi or Po weren't tested."}, "notes": ["Spin–orbit coupling is left out. Where an edge is made of the levels of Se, other than s levels, it can change that carrier's mass severalfold, and the other values change with the mass.", "Masses are in electron masses, at the polar phonons' energy from each band edge, and α is the Fröhlich coupling. The model leaves out short-range forces, which can trap a carrier whatever its α.", "Here k is in the reciprocal vectors of the cell that is given.", "The remaining notes are on the crystal's structure and ground state.", "r²SCAN puts Cu's and Ag's filled d levels too high, so such a compound's gap is typically 0.6 to 1.1 eV too narrow, and can close."], "caution": "Some of these results are doubtful; see the notes after them.", "structure": {"cell": {"a": 3.745, "b": 11.058, "c": 5.369}, "sites": [["Cu", "4d", 0, 0.3253, 0], ["Si", "2a", 0, 0, 0.0604], ["Se", "2b", 0, 0.5, 0.2856], ["S", "4d", 0, 0.1631, 0.2633]], "relaxed_in": "r²SCAN", "starting_structure": "a calculated one, made by putting other elements into a structure from the Materials Project or the Crystallography Open Database and relaxing it with the learned potential PET-OMat"}, "values": {"electron_frohlich_coupling": 0.252, "electron_polaron_binding_meV": 10, "electron_polaron_mass_m_e": 0.37, "hole_frohlich_coupling": 0.475, "hole_polaron_binding_meV": 19, "hole_polaron_mass_m_e": 1.0, "mean_longitudinal_polar_phonon_meV": 40}, "ground_state": {"method": "r²SCAN", "program": "dft", "energy_above_hull_meV_per_atom": 4, "magnetic_order": "none"}, "notes_on_the_results": {"notes": ["ε∞ is 8.69 and ε₀ is 10.7, and 1/ε∞ − 1/ε₀, as a mean over directions, is 0.0216. The longitudinal polar modes that screen most lie between 19 and 70 meV. One mean stands for them only roughly.", "Electrons, at a point near k = (0, 1, 0.21): the conductivity mass is 0.35, and α uses ⟨√m⟩² = 0.43. Summed over the polar modes, α is 0.25, and with a mean phonon of 40 meV the length √(ħ/2mω) is 14.9 Å. The polaron is bound by 10.1 meV, and its mass is 0.37. With the band's anisotropy, the coupling adds to the polaron's mass, to first order, as α = 0.35 would in a round band. By direction and band, the masses run from about 0.16 to 1.2 or more, so one mass stands for them only roughly. Another valley at Γ, 0.10 eV further from the gap, is left out.", "Holes, at the zone-boundary point k = (0, 1, 0): the conductivity mass is 0.92, and α uses ⟨√m⟩² = 1.5. Summed over the polar modes, α is 0.48, and with a mean phonon of 40 meV the length √(ħ/2mω) is 8.0 Å. The polaron is bound by 19.2 meV, and its mass is 1.0. With the band's anisotropy, the coupling adds to the polaron's mass, to first order, as α = 0.72 would in a round band. By direction and band, the masses run from about 0.48 to 26 or more, so one mass stands for them only roughly.", "Each band within 0.12 eV of an edge is calculated out to 0.4 Å⁻¹ from it, and interpolated smoothly between the calculated directions. The conductivity mass is from the carriers' mean squared speed in those bands, by Boltzmann's weights. Their kT is set to two fifths of the phonons' energy, so that a parabolic band's current would be carried at that energy.", "For the coupling and the range of masses, a band is taken as a parabola in each direction, which understates α and the polaron's mass where it flattens further out. Where it doesn't reach the phonons' energy, the parabola is fitted where it comes nearest to that, and is rough. In the coupling, a split-off band counts by its Boltzmann factor at 300 K, or is left out if it's over 0.04 eV away and flat in some direction. A polaron's mass is the conductivity mass times the factor that Feynman's whole solution gives for the ellipsoid that best fits its band.", "With so narrow a calculated gap, ε∞ and a light band's mass can be far off, and the polarons' values with them."]}, "run_times": {"this_property": ["r²SCAN DFPT Γ-point phonons, permittivity and Born charges with their ground state (6 atoms, 320 k-points, 2,592-point k-mesh for the field's response in a reduced basis): 16 min on 16 vCPUs (Intel Xeon).", "r²SCAN single point with band energies, 7 runs (6 atoms, 192 k-points): from 5 s (bands at 1 k-point) to 45 s (bands at 169 k-points) on 4 vCPUs, summing to 83 s.", "Together these used 4.2 vCPU-hours."]}}